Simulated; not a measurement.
{"formula": "Pb2HgNpO6", "space_group": "R3", "property": "electric field gradients and quadrupole couplings", "method": {"name": "r²SCAN", "program": "dft", "known_error": "These runs use the DFT code's usual PAW data, as the ground state did."}, "notes": ["The gradients are for atoms at rest. Vzz is the tensor's principal value of largest size. A coupling is the size of eQVzz/h, for the isotope's tabulated quadrupole moment Q (Stone, IAEA, INDC(NDS)-0833, 2021). A site's number counts its element's sites in the structure's order.", "Spin–orbit coupling is left out, which can move the gradients at and beside Pb, Hg and Np. In our tests it moved some heavy elements' by next to nothing, and Bi's in Bi₂Se₃ by over half.", "The gradients are those of the magnetic state, whose order, uneven filling of the orbitals or slight distortion can give a site a gradient or an asymmetry that the structure's symmetry forbids. Where it makes a site's atoms differ, the largest is given. An NQR line leaves out the hyperfine field of that order, which would split it.", "The remaining notes are on the crystal's structure and ground state.", "A partly filled 5f shell has several states in r²SCAN, and a calculation can end in one that is up to 0.1 eV per atom above the lowest, with another gap and another ranking of the magnetic orders.", "The ground state's moments on neptunium are the spins alone, without the orbital moments that spin–orbit coupling brings. The real moments on neptunium, and their order, may be quite different, or they may vanish.", "r²SCAN puts the filled 5f levels of neptunium too high and the empty ones too low, so the real gap may be much wider than r²SCAN's, as it was by 1.5 to 2 eV in our tests of three dioxides.", "With spin–orbit coupling a gap in r²SCAN is usually too narrow, so it needn't be nearer the real one than the gap without.", "r²SCAN can choose the wrong magnetic order, or give one to a crystal that really has none."], "structure": {"cell": {"a": 6.082, "c": 14.751}, "sites": [["Pb", "3a", 0, 0, 0], ["Pb", "3a", 0, 0, 0.4915], ["Hg", "3a", 0, 0, 0.2293], ["Np", "3a", 0, 0, 0.7178], ["O", "9b", 0.0101, 0.4184, 0.4553], ["O", "9b", 0.0965, 0.7171, 0.2959]], "relaxed_in": "r²SCAN", "starting_structure": "a calculated one from the Alexandria database"}, "values": {"sites": {"Pb1": {"Vzz_1e21_V_per_m2": 5.33, "asymmetry": 0.0}, "Pb2": {"Vzz_1e21_V_per_m2": -0.077, "asymmetry": 0.0}, "Hg": {"Vzz_1e21_V_per_m2": 9.36, "asymmetry": 0.0, "Vzz_axis": "along c", "isotope": "201Hg", "quadrupole_coupling_size_MHz": 87.6, "highest_NQR_line_MHz": 43.8}, "Np": {"Vzz_1e21_V_per_m2": null}, "O1": {"Vzz_1e21_V_per_m2": 2.57, "asymmetry": 0.42, "isotope": "17O", "quadrupole_coupling_size_MHz": 1.59, "highest_NQR_line_MHz": 0.463}, "O2": {"Vzz_1e21_V_per_m2": 3.98, "asymmetry": 0.32, "isotope": "17O", "quadrupole_coupling_size_MHz": 2.46, "highest_NQR_line_MHz": 0.724}}}, "ground_state": {"method": "r²SCAN", "program": "dft", "energy_above_hull_meV_per_atom": 65, "magnetic_order": "antiferromagnetic"}, "notes_on_the_results": {"notes": ["In 10²¹ V/m², Vzz comes out as +9.09 (asymmetry 0.00) at Np. That isn't given as a value, since the f shell may be partly filled, and this calculation can't be relied on for which of its orbitals are filled.", "We haven't compared a gradient at Pb1, Pb2 and Hg with measurement, so the known error doesn't cover it."]}, "run_times": {"this_property": ["r²SCAN single point with electric field gradients (20 atoms, 108 k-points, spin-polarised): 2.1 min on 4 vCPUs (Intel Xeon)."]}}